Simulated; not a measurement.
{"formula": "Ca2Ru3O8", "space_group": "C2/m", "property": "dielectric response", "method": {"name": "r²SCAN finite displacements for the vibrations and the Born charges, by forces and Berry phases, and HSE06 perturbation theory for the electronic permittivity, at 0 K, in its magnetic order and averaged over that order's domains", "program": "dft", "known_error": "In our tests of this method on magnetic insulators in which HSE06 gave a value, most of them with a U, the electronic permittivity was typically 5% from the measured one (12 crystals, whose mean errors reached 10%), and the static one typically 7% (15, many measured at room temperature, whose mean errors reached 21%), but no tested crystal had a moment on a 4d or 5d metal."}, "notes": ["Perturbation theory here doesn't take r²SCAN with spin, so the electronic permittivity is HSE06's, on the same structure.", "The indices and the reflectance, at normal incidence, hold well below the gap and above the vibrations, and the polarisability is by Clausius and Mossotti's relation. A single permittivity is a mean over directions, and the single index and the reflectance follow from the mean electronic permittivity. The principal indices are listed lowest first, and the birefringence is their spread.", "Tensors have x along a and y in the plane of a and b, and a Born tensor is that of the atom at its site's listed position, with a row for each direction of the field. An element's sites are numbered in the structure's order.", "The listed frequencies are harmonic, at Γ and transverse, with each degenerate set given once. Stability away from Γ wasn't calculated.", "The remaining notes are on the crystal's structure and ground state.", "r²SCAN can choose the wrong magnetic order, or give one to a crystal that really has none."], "caution": "Some of these results are doubtful; see the notes after them.", "values": {"static_permittivity": 14.4, "electronic_permittivity": 5.38, "ionic_permittivity": 9.06, "refractive_index": 2.32, "principal_refractive_indices": [1.891, 2.443, 2.571], "birefringence": 0.68, "reflectance_below_the_gap": 0.158, "electronic_polarisability_Å3_per_formula_unit": 23.6, "static_permittivity_tensor": [[9.71, 0, -2.8], [0, 14.1, 0], [-2.8, 0, 19.5]], "electronic_permittivity_tensor": [[3.8, 0, -0.7], [0, 6.61, 0], [-0.7, 0, 5.74]], "born_charges_e": [{"site": "Ca", "mean": 2.72, "tensor": [[3.38, 0, 0.32], [0, 2.16, 0], [0.53, 0, 2.61]]}, {"site": "Ru1", "mean": 3.12, "tensor": [[3.19, 0, -0.87], [0, 3.05, 0], [-2.78, 0, 3.12]]}, {"site": "Ru2", "mean": 4.66, "tensor": [[1.82, 0, -0.94], [0, 6.12, 0], [-0.15, 0, 6.03]]}, {"site": "O1", "mean": -1.93, "tensor": [[-0.96, 0, 0.62], [0, -0.92, 0], [-1.01, 0, -3.92]]}, {"site": "O2", "mean": -2.38, "tensor": [[-1.68, 0, 0.5], [0, -4.21, 0], [0.07, 0, -1.24]]}, {"site": "O3", "mean": -2.31, "tensor": [[-2.07, -0.73, -0.03], [-1.09, -2.34, 0.78], [0.98, 0.68, -2.52]]}], "infrared_active_frequencies_cm-1": [147, 168, 194, 215, 216, 224, 289, 334, 388, 438, 447, 462, 476, 532, 547, 555, 566, 572], "permittivity_that_each_adds": [0.03, 0.03, 0.51, 1.61, 0.29, 1.1, 0.99, 0.09, 0.5, 0.85, 0.22, 0.53, 0.61, 0.73, 0.28, 0.35, 0.05, 0.3], "other_optical_frequencies_cm-1": [133, 186, 203, 213, 248, 249, 297, 342, 356, 395, 406, 450, 521, 524, 552, 570, 602, 636], "highest_polar_longitudinal_frequency_cm-1": 708}, "structure": {"cell": {"a": 11.111, "b": 6.291, "c": 5.068, "beta": 110.21}, "sites": [["Ca", "4i", 0.2776, 0, 0.8402], ["Ru", "2a", 0, 0, 0], ["Ru", "4h", 0, 0.258, 0.5], ["O", "4i", 0.0982, 0, 0.4168], ["O", "4i", 0.4014, 0, 0.5588], ["O", "8j", 0.1086, 0.2183, 0.9]], "relaxed_in": "r²SCAN", "starting_structure": "a calculated one from the Open Quantum Materials Database"}, "ground_state": {"method": "r²SCAN", "program": "dft", "energy_above_hull_meV_per_atom": 35, "magnetic_order": "antiferromagnetic"}, "notes_on_the_results": {"notes": ["Of the 9.06 that the ions add to the mean permittivity, 1.61 comes from the vibration at 215 cm⁻¹ (kinetic energy 52% Ru, 33% Ca and 14% O), 1.10 from that at 224 cm⁻¹ (48% O, 33% Ca and 19% Ru) and 0.99 from that at 289 cm⁻¹ (43% Ca, 43% O and 14% Ru). The lowest vibration that adds 0.1 or more is at 194 cm⁻¹ (43% Ca, 42% Ru and 14% O), and adds 0.51. The polar vibrations' mean frequency, weighted by what each adds and taken over inverse squares, is 288 cm⁻¹.", "The lowest optical vibration's kinetic energy is 74% Ru, 15% O and 11% Ca, and the highest one's 99% O.", "Where the gap without exact exchange is narrow or closed, as it is here, HSE06's electronic permittivity can be far off.", "Whether it has a gap depends on its magnetic state, since it is a metal in at least one other that was tried.", "The structure's symmetry forbids piezoelectricity.", "For comparison, the crystal was relaxed again and calculated wholly in PBEsol, with a U of 3.5 eV on Ru. Its volume there is 0.9% smaller. That gives a mean electronic permittivity of 6.08 and a static one of 12.8, with the lowest vibration at 151 cm⁻¹. That relaxation, and any run in PBEsol with phonons or Berry phases, count in this record's times, but not in its values.", "The remaining notes are on the crystal's structure and ground state.", "The crystal's relaxation began in space group P1 with 13 atoms in the primitive cell, and ended within 0.03 Å of the higher symmetry of space group C2/m.", "Without a U, the gap in r²SCAN of a compound with moments on an open d shell can be several times too narrow.", "The ground state leaves out spin–orbit coupling, which is strong on Ru, and can change or remove the moments, and with them the order and any gap."]}, "run_times": {"this_property": ["r²SCAN finite-difference Γ-point phonons with their ground state (26 atoms, 140 k-points, spin-polarised): 1.8 h on 16 vCPUs (AMD EPYC).", "r²SCAN single point with Berry-phase polarisation, 40 runs (26 atoms, 192 k-points, spin-polarised): 5.0 to 12 min each on 16 vCPUs (AMD EPYC), summing to 4.6 h.", "HSE06 single point (26 atoms, 24 k-points, spin-polarised): 56 s on 16 vCPUs (AMD EPYC).", "HSE06 DFPT permittivity and Born charges with their ground state (26 atoms, 24 k-points, spin-polarised): 63 min on 32 vCPUs (AMD EPYC).", "PBEsol+U single point, 3 runs (26 atoms, spin-polarised): from 8 s (30 k-points) to 26 s (140 k-points) on 16 vCPUs (AMD EPYC), summing to 43 s.", "PBEsol+U search for the lowest filling of the orbitals (26 atoms, 12 k-points, spin-polarised, light settings): 5.3 min on 4 vCPUs (AMD EPYC).", "PBEsol+U relaxation (26 atoms, 30 k-points, spin-polarised, 6 steps): 15 s on 16 vCPUs (AMD EPYC).", "PBEsol+U single point with band energies, 3 runs (26 atoms, 140 k-points, spin-polarised): from 21 s (bands at 15 k-points) to 54 s (bands at 135 k-points) on 16 vCPUs (AMD EPYC), summing to 1.9 min.", "PBEsol+U DFPT Γ-point phonons, permittivity and Born charges with their ground state (26 atoms, 80 k-points, 160-point k-mesh for the field's response in a reduced basis, spin-polarised): 1.9 h on 32 vCPUs (AMD EPYC).", "Together these used 199 vCPU-hours."]}}